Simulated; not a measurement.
{"material": "amorphous Si₆₂B₃₈ oxynitride with 30% N", "family": "silicate glasses and oxynitrides", "design": {"base": "Si", "second": "B", "second_percent": 38, "third": null, "third_percent": 0, "fourth": null, "fourth_percent": 0, "nitrogen": 30}, "nominal_atomic_percent": {"B": 14.76, "N": 18.34, "O": 42.8, "Si": 24.09}, "method": "One cell of this glass, which learned potentials quenched from the melt and DFT then relaxed. One cell's values scatter about the glass's. Springs kept the hot anions from pairing. So fast a quench leaves more disorder than a real glass has, and the composition may really crystallise or unmix. VASP then calculated the cells in r²SCAN+rVV10 at one k-point, without spin. A learned potential proposes how the ions follow a strain or a field, and directions in which it slides are pinned. That can leave one cell's modulus a fifth too high. The moduli are Voigt's averages, an upper bound. Neighbours are counted within 1.32 times the cation's usual distance to its three nearest anions, and their means are over the cations. The mean bond length averages each kind of bond's median. The formation energy is from the elements' crystals and molecules, with no correction. The electrons' responses are plain r²SCAN's. The spectrum is of independent electrons on a finer mesh, with the empty bands raised by HSE06's shift. Tauc's line is fitted where α is 30,000 to 200,000 per cm, and no gap is given where it ends well below the cells' lowest transitions. The index is at 633 nm, from ε∞ in a finite field, with that spectrum's dispersion.", "check_against_measurements": {"summary": "Against measurements on dense films and bulk glasses of oxides and oxynitrides, this method's mean error, and its root-mean-square error in a change, were: density 1% low and 5% (45 cases); Young's modulus 18% low and 21% (29 cases); index 1% high and 3% (34 cases); dielectric constant κ 3% low and 37% (76 cases); Tauc gap 13% low and 23% (31 cases, and 1 with no value). Over amorphous materials of all sorts, they were 1% high and 2% for 50 bond lengths, and 1% high and 13% for 53 coordination numbers. No formation energy or thermal conductivity was compared.", "properties": {"density": {"bar": "met", "least_change_taken_as_resolved": "12%"}, "Young's modulus": {"bar": "missed, with an error in a change of 21% (23% among films), against a bar of 11% and 64% for predicting no change", "least_change_taken_as_resolved": "26%"}, "refractive index": {"bar": "missed, with an error in a change of 4.1% among films, against a bar of 3.5% and 19% for predicting no change", "least_change_taken_as_resolved": "7%"}, "dielectric constant κ": {"bar": "missed, with an error in a change of 37% (45% among films), against a bar of 15% and 90% for predicting no change", "least_change_taken_as_resolved": "57%"}, "Tauc gap": {"bar": "missed, with an error in a change of 23%, against a bar of 9% and 39% for predicting no change", "least_change_taken_as_resolved": "26%"}, "mean bond length": {"bar": "missed, with an error in a change of 2.7% among films, against a bar of 2% and 22% for predicting no change", "least_change_taken_as_resolved": "4%"}, "mean coordination number": {"bar": "missed, with an error in a change of 13% (15% among films), against a bar of 10% and 69% for predicting no change", "least_change_taken_as_resolved": "17%"}}}, "caution": "Some of these results are doubtful; see the notes after them.", "atoms_in_the_cell": {"B": 15, "N": 19, "O": 44, "Si": 25}, "density_g_per_cm3": 2.153, "youngs_modulus_gpa": 74.628, "mean_coordination": 3.6, "mean_bond_length_angstrom": 1.584, "formation_energy_ev_per_atom": -2.183, "static_dielectric_constant": 4.212, "refractive_index": 1.576, "tauc_gap_ev": 5.051, "bulk_modulus_gpa": 49.056, "shear_modulus_gpa": 29.936, "electronic_dielectric_constant": 2.443, "hse06_gap_between_levels_at_gamma_ev": 4.492, "failures": [], "structure_from_the_learned_potential": {"cubic_cell_side_angstrom": 11.223, "positions_angstrom": {"B": [[6.461, 10.99, 1.082], [4.365, 4.993, 2.336], [3.751, 8.943, 5.264], [1.676, 1.381, 10.05], [9.024, 3.902, 0.293], [8.91, 3.422, 5.724], [8.519, 0.939, 6.326], [1.638, 2.529, 6.868], [4.563, 8.792, 7.69], [1.113, 3.668, 9.282], [4.809, 3.251, 0.513], [2.837, 7.297, 6.936], [7.806, 8.81, 0.967], [1.862, 5.866, 9.989], [4.18, 8.211, 10.282]], "N": [[10.972, 5.228, 6.368], [7.175, 1.175, 1.176], [7.486, 0.221, 7.046], [3.117, 1.119, 9.855], [4.854, 6.079, 2.92], [7.314, 0.695, 9.705], [7.376, 9.953, 0.367], [8.092, 9.256, 8.756], [0.999, 2.438, 2.179], [5.062, 10.964, 0.402], [2.154, 6.257, 7.202], [1.221, 2.736, 10.384], [8.33, 7.731, 1.441], [0.786, 5.101, 9.387], [4.765, 4.58, 0.864], [3.433, 3.908, 2.977], [3.622, 8.396, 6.65], [5.457, 2.506, 10.593], [1.287, 3.463, 7.872]], "O": [[0.518, 9.278, 11.11], [9.216, 7.027, 4.934], [5.029, 0.757, 8.06], [9.943, 3.318, 4.809], [5.601, 4.979, 9.523], [7.851, 8.909, 6.036], [3.459, 1.159, 3.668], [6.898, 7.779, 3.84], [8.435, 6.853, 10.073], [4.902, 7.145, 10.774], [1.695, 7.187, 10.252], [3.093, 5.299, 10.179], [10.626, 6.886, 0.291], [10.209, 3.281, 0.499], [5.705, 9.443, 7.359], [0.832, 0.363, 9.785], [8.739, 5.113, 0.797], [9.515, 0.241, 5.681], [8.964, 6.828, 7.515], [8.937, 9.594, 3.84], [3.488, 8.988, 11.148], [4.091, 3.153, 8.299], [1.335, 4.627, 1.236], [3.082, 10.109, 4.982], [9.66, 10.764, 10.389], [10.073, 0.727, 3.086], [0.893, 4.665, 3.892], [3.154, 10.168, 2.256], [5.722, 2.304, 3.229], [1.167, 2.789, 5.612], [2.497, 1.457, 7.123], [10.578, 8.058, 9.14], [8.427, 4.666, 6.054], [6.179, 10.813, 2.528], [4.087, 2.172, 1.166], [7.784, 0.904, 4.017], [4.225, 8.5, 8.966], [8.433, 2.311, 6.35], [6.67, 2.772, 8.216], [0.233, 0.307, 1.016], [4.47, 8.314, 4.36], [1.189, 11.214, 3.537], [8.066, 3.238, 10.782], [5.219, 8.551, 1.884]], "Si": [[7.304, 9.721, 7.28], [3.645, 1.575, 8.257], [6.635, 1.126, 8.186], [8.222, 8.294, 4.578], [8.107, 10.415, 10.085], [11.179, 10.751, 10.879], [9.002, 7.74, 8.847], [0.335, 0.898, 2.509], [1.731, 3.95, 2.704], [4.134, 2.391, 2.938], [6.745, 1.089, 2.82], [2.761, 10.915, 3.622], [4.604, 5.59, 10.683], [9.012, 6.654, 0.385], [0.229, 7.821, 10.5], [0.96, 5.184, 7.62], [5.481, 3.473, 9.041], [4.252, 9.633, 1.201], [9.127, 11.186, 4.123], [0.585, 3.258, 0.685], [0.142, 4.018, 5.17], [7.198, 1.907, 10.925], [5.394, 7.587, 3.213], [9.399, 5.993, 6.197], [4.353, 1.091, 11.013]]}}, "structure_relaxed_by_dft": {"cubic_cell_side_angstrom": 11.227, "positions_angstrom": {"B": [[6.453, 10.981, 1.087], [4.382, 4.997, 2.323], [3.759, 8.933, 5.269], [1.671, 1.379, 10.051], [9.03, 3.901, 0.291], [8.915, 3.427, 5.73], [8.528, 0.942, 6.328], [1.638, 2.531, 6.869], [4.558, 8.807, 7.702], [1.122, 3.659, 9.292], [4.819, 3.243, 0.508], [2.842, 7.284, 6.939], [7.785, 8.807, 0.984], [1.865, 5.87, 9.99], [4.157, 8.223, 10.288]], "N": [[10.978, 5.236, 6.368], [7.16, 1.175, 1.176], [7.491, 0.223, 7.041], [3.116, 1.125, 9.862], [4.876, 6.069, 2.924], [7.313, 0.69, 9.706], [7.369, 9.951, 0.371], [8.098, 9.263, 8.756], [1.0, 2.444, 2.186], [5.054, 10.948, 0.404], [2.17, 6.239, 7.226], [1.226, 2.731, 10.396], [8.311, 7.723, 1.442], [0.795, 5.096, 9.398], [4.785, 4.572, 0.86], [3.433, 3.914, 2.966], [3.634, 8.38, 6.656], [5.461, 2.498, 10.59], [1.271, 3.453, 7.877]], "O": [[0.517, 9.289, 11.115], [9.222, 7.033, 4.933], [5.032, 0.761, 8.053], [9.95, 3.324, 4.81], [5.609, 4.976, 9.526], [7.861, 8.913, 6.041], [3.464, 1.162, 3.677], [6.902, 7.788, 3.846], [8.441, 6.869, 10.078], [4.894, 7.15, 10.749], [1.696, 7.198, 10.234], [3.094, 5.303, 10.196], [10.625, 6.903, 0.289], [10.21, 3.274, 0.509], [5.706, 9.449, 7.359], [0.821, 0.366, 9.766], [8.747, 5.118, 0.785], [9.524, 0.249, 5.672], [8.964, 6.832, 7.517], [8.94, 9.601, 3.841], [3.456, 8.969, 11.182], [4.089, 3.15, 8.305], [1.33, 4.633, 1.229], [3.098, 10.109, 4.992], [9.658, 10.76, 10.422], [10.076, 0.712, 3.058], [0.882, 4.676, 3.876], [3.154, 10.178, 2.267], [5.722, 2.31, 3.233], [1.187, 2.817, 5.605], [2.491, 1.454, 7.13], [10.582, 8.065, 9.14], [8.432, 4.675, 6.051], [6.172, 10.817, 2.545], [4.096, 2.162, 1.171], [7.796, 0.916, 4.009], [4.211, 8.569, 8.984], [8.443, 2.316, 6.364], [6.675, 2.776, 8.216], [0.278, 0.327, 1.001], [4.468, 8.304, 4.356], [1.189, 11.222, 3.548], [8.069, 3.232, 10.784], [5.222, 8.55, 1.883]], "Si": [[7.303, 9.728, 7.279], [3.641, 1.568, 8.264], [6.638, 1.128, 8.183], [8.228, 8.3, 4.581], [8.108, 10.415, 10.094], [11.19, 10.765, 10.875], [9.003, 7.752, 8.845], [0.343, 0.899, 2.505], [1.735, 3.96, 2.699], [4.133, 2.396, 2.942], [6.743, 1.092, 2.821], [2.763, 10.922, 3.638], [4.61, 5.59, 10.689], [9.009, 6.664, 0.389], [0.232, 7.834, 10.5], [0.952, 5.181, 7.632], [5.482, 3.471, 9.04], [4.242, 9.628, 1.208], [9.135, 11.195, 4.116], [0.583, 3.256, 0.684], [0.146, 4.031, 5.163], [7.2, 1.901, 10.926], [5.403, 7.584, 3.212], [9.406, 6.0, 6.199], [4.355, 1.074, 11.013]]}}, "notes_on_the_results": {"known_limit": "Over the 6 cells of amorphous Si₆₂B₃₈ oxynitride with 30% N, 9 of the 90 B atoms have only two neighbours. The learned potential's fast quench often leaves such atoms, so boron's coordination here, and the properties that depend on it, needn't be a real glass's."}, "run_times": ["melt and quench on the learned potential PET-MAD-S 1.6 (with VASP's single points, to correct its pressure), 6 runs (98 to 103 atoms): 2,627 to 7,219 s each on 4 vCPUs (AMD EPYC, Intel Xeon).", "r²SCAN+rVV10 relaxation in VASP, 6 runs (98 to 103 atoms): 239 to 519 s each on 16 vCPUs (AMD EPYC).", "r²SCAN response to a field in VASP, 4 runs (100 to 103 atoms): 1,150 to 1,572 s each on 16 vCPUs (AMD EPYC).", "r²SCAN+rVV10 force constants in VASP, 4 runs (100 to 103 atoms): 308 to 767 s each on 16 vCPUs (AMD EPYC, Intel Xeon).", "r²SCAN+rVV10 elastic constants in VASP, 6 runs (98 to 103 atoms): 692 to 1,085 s each on 16 vCPUs (AMD EPYC).", "HSE06 levels in VASP, 4 runs (100 to 103 atoms): 120 to 212 s each on 16 vCPUs (AMD EPYC, Intel Xeon).", "r²SCAN optical spectrum in VASP, 4 runs (100 to 103 atoms): 410 to 728 s each on 16 vCPUs (AMD EPYC, Intel Xeon).", "r²SCAN response to a field in VASP (again, by damped steps, as the Born charges had missed their sum rule), 3 runs (100 to 103 atoms): 929 to 2,045 s each on 16 vCPUs (AMD EPYC, Intel Xeon)."]}